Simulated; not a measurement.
{"formula": "CaAuZn2Al", "space_group": "Imm2", "property": "Mössbauer parameters", "of": {"nucleus": "197Au"}, "method": {"name": "r²SCAN", "program": "dft", "known_error": "Those of linear gold(I) were 11 to 38% too small, and those of square-planar gold(III) up to 1.9 mm/s off, most of all where the measured one is near zero."}, "notes": ["Spin–orbit coupling is left out, which can move the gradients at and beside Au. In our tests it moved some heavy elements' by next to nothing, and Bi's in Bi₂Se₃ by over half.", "The line was fitted to shifts from −1.47 to +2.45 mm/s, so one outside that range may be further off."], "values": {"sites": {"Au": {"isomer_shift_mm_per_s": null, "quadrupole_splitting_mm_per_s": -1.12, "Vzz_1e21_V_per_m2": -10.3, "asymmetry": 0.36, "Vzz_axis": "along c (towards a neighbouring Zn)"}}}, "structure": {"cell": {"a": 4.111, "b": 4.186, "c": 11.274}, "sites": [["Ca", "2a", 0, 0, 0], ["Au", "2a", 0, 0, 0.3868], ["Zn", "2a", 0, 0, 0.6135], ["Zn", "2b", 0, 0.5, 0.2436], ["Al", "2b", 0, 0.5, 0.7487]], "relaxed_in": "r²SCAN", "starting_structure": "a calculated one from the Alexandria database"}, "ground_state": {"method": "r²SCAN", "program": "dft", "energy_above_hull_meV_per_atom": 48, "magnetic_order": "none"}, "notes_on_the_results": {"notes": ["The parameters are for atoms at rest. Velocities are for the γ ray of 77.3 keV. The splitting has the sign of eQVzz, for the ground level's tabulated quadrupole moment Q of +547 mb (Stone, IAEA, INDC(NDS)-0833, 2021).", "At Au the isomer shift comes out as +5.51 mm/s.", "By Löwdin's projections in the DFT code, Au's d orbitals hold 9.67 electrons, and dxy + dx²−y² − (dxz + dyz)/2 − dz² is 0.00, with z along the axis of Vzz. These counts move charge from anions to cations, so they compare only between sites with like neighbours, and to about 0.03 electron. A positive imbalance makes Vzz more positive, but uneven p orbitals, which aren't counted, often outweigh it.", "The isomer shift is against a source in Pt, from the density at the nucleus by a straight line that is fitted to the measured shifts of 12 sites. It misses those by nearly a fifth of their range, so the shift isn't given as a value."]}, "run_times": {"this_property": ["r²SCAN single point with electric field gradients (5 atoms, 4,000 k-points): 1.9 min on 4 vCPUs (Intel Xeon).", "r²SCAN single point with electric field gradients on a coarser k-mesh as a check (5 atoms, 1,944 k-points): 25 s on 4 vCPUs (Intel Xeon).", "r²SCAN single point (5 atoms, 864 k-points): 28 s on 4 vCPUs (AMD EPYC).", "Together these used 11 vCPU-minutes."]}}